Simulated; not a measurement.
{"step": "CH2CH(CH2)O* → CH2CHCH2* + O*", "face": "Mo(321)", "about": "Part of a network of reactions for the thermal atomic layer deposition of Mo on itself. The slab was cut from the crystal at rev-vdW-DF2's lattice (a = 3.149 Å), and is 8.2 Å thick, with its lowest 45% of atoms held. It has narrow (110) terraces, between close-packed steps. In rev-vdW-DF2's tests of this slab with Cl, CO and an adatom, a finer k-mesh than the energies' moved an energy of adsorption by up to 0.02 eV (0.9%), a wider cell (where the site was the same) by 0.010 eV (0.5%), and more held layers by 0.007 eV (0.4%), where the percentages are of those energies' mean size.", "method": "Plane-wave PAW DFT in our DFT code. rev-vdW-DF2 made the structures and vibrations, from starts that learned potentials proposed, and r²SCAN+rVV10, optB88-vdW and RPBE are single points on those structures. optB88-vdW is close kin to rev-vdW-DF2, so their agreement shows little, and RPBE has no dispersion, so it binds large fragments too weakly. A star marks what is adsorbed. Each fragment is alone in its cell on a clean face, where a film that grows is crowded and rough. Energies are electronic, with no zero-point energy unless they say so. The slab is Mo66, with its lowest 30 atoms held, in a cell of 1.11 nm² by 25 Å, with a dipole correction. Its k-mesh is 2×2 shifted for structures and 3×3 for energies, which are extrapolated from a Gaussian smearing of 0.2 eV. Each energy had a search for lower electronic states. rev-vdW-DF2's also tested for a magnet, and the other methods have spin only where it found one. Wavenumbers are with the slab held still, so by the reduced mass the stretch of a bond to one of its atoms is too low, by up to about half where that atom is much the lighter. Reactants and products are each at their lowest found, and apart, from runs that aren't among those timed here. Atoms count as bonded within 1.22 times the sum of their covalent radii plus 0.1 Å, and hollows of different stacking aren't told apart.", "search": "The learned potential PET-MAD began 18 scans and 40 guesses with the bonds half made, and refined the lowest, which it also tried at 24 other places. Another learned potential climbed from 32 copies of the lowest tops. DFT tried 3 of the lowest paths, and a lower one may exist. Moves between sites and conformers are taken to be faster than the step. One calculator jumped between all these structures, which is the likely cause of any warning on its trajectory's energy.", "known_errors": ["Against 15 barriers of small molecules on Ru, Rh, Ir and NiAl, derived from measurements (three are those of functionals that match molecular beams, one of them RPBE), the mean absolute error was 0.41 eV (46% of the mean size) in rev-vdW-DF2, 0.50 (55%) in r²SCAN+rVV10, 0.35 (39%) in optB88-vdW and 0.16 (18%) in RPBE. On average rev-vdW-DF2 put the 7 from the gas 0.56 eV (77%) too low, the 5 splittings on the surface 0.29 eV (31%) too low and the 3 recombinations 0.28 eV (22%) too high. In rev-vdW-DF2, 29 differences between them of over 0.2 eV (0.87 on average) were 58% off, and 86% had the right sign. So rev-vdW-DF2 missed our pass mark (0.2 eV and 25%, with differences under 50% off and 85% right in sign). RPBE met it. Trends between faces are barely tested. No measured case had a halogen, a precursor or a large ligand, or was on Mo or a silicide.", "A random 162 steps were searched again on PET-MAD alone, about three times as hard and from another seed. In rev-vdW-DF2 its top was over 0.1 eV lower (about 14% of a typical barrier) in 24, and that much higher in 11. Only 10 of the lower ones were converged saddles that lead to the products, and those were at most 0.5 eV lower.", "As a test of the program alone, VASP made r²SCAN+rVV10 single points on the same structures for 1099 steps of smaller fragments without spin. Its barriers differed from our DFT code's by a mean 0.004 eV (0.6% of their mean size), and by at most 0.03."], "outcome": "The top is a saddle that was converged on DFT's forces, with a negative curvature along its mode. DFT relaxations from its two sides gave the structures before and after it. Those could stop at 0.05 eV/Å, so either may be a shelf and no true minimum.", "top_above_the_reactants_eV": {"rev-vdW-DF2": 0.19, "r²SCAN+rVV10": 0.23, "optB88-vdW": 0.18, "RPBE": 0.17, "range": "0.06 eV, 31% of their mean size (0.05 eV without RPBE)"}, "reaction_energy_eV": {"rev-vdW-DF2": -1.63, "r²SCAN+rVV10": -1.7, "optB88-vdW": -1.68, "RPBE": -1.76, "range": "0.13 eV, 8% of their mean size (0.07 eV without RPBE)", "signs": "agree"}, "rates": {"about": "By transition-state theory, at kT/h over the highest in free energy of the top and the two sides, with no tunnelling, diffusion or count of equivalent paths. Where two fragments meet, a constant is per site, and is to be multiplied by both coverages. The adsorbate's atoms vibrate harmonically on a rigid slab, with imaginary modes and those under 50 cm⁻¹ raised to that, which understates the entropy of what is loosely bound.", "°C": [200, 300, 400], "forward": {"rev-vdW-DF2_zero_point_change_to_the_top_eV": -0.05, "rev-vdW-DF2_prefactor_over_the_top_at_300_°C_per_s": "1.1e+13", "log10_rate_constant_per_s": {"rev-vdW-DF2": [11.5, 11.8, 12.1], "r²SCAN+rVV10": [11.1, 11.5, 11.8], "optB88-vdW": [11.6, 11.9, 12.1], "RPBE": [11.7, 11.9, 12.2], "range": [0.6, 0.4, 0.4], "range_without_RPBE": [0.5, 0.4, 0.3]}}, "backward": {"rev-vdW-DF2_zero_point_change_to_the_top_eV": -0.03, "rev-vdW-DF2_prefactor_over_the_top_at_300_°C_per_s": "2.4e+12", "log10_rate_constant_per_s": {"rev-vdW-DF2": [-6.7, -3.4, -1.0], "r²SCAN+rVV10": [-7.9, -4.3, -1.8], "optB88-vdW": [-7.1, -3.7, -1.3], "RPBE": [-7.9, -4.4, -1.9], "range": [1.2, 1.0, 0.9], "range_without_RPBE": [1.2, 0.9, 0.8]}}}, "in_rev-vdW-DF2": {"apart": {"CH2CH(CH2)O*": "C to 2 Mo (×2); C to 1 Mo; O to 2 Mo", "CH2CHCH2*": "C to 2 Mo (×2); C to 1 Mo", "O*": "O to 3 Mo"}, "along_the_path": {"before": {"eV_against_the_top_on_the_structures_mesh": -0.19, "parting_C4–O9_Å": 1.49, "bonded": "C to 2 Mo (×2); C to 1 Mo; O to 2 Mo"}, "top": {"eV_against_the_top_on_the_structures_mesh": 0.0, "parting_C4–O9_Å": 1.78, "bonded": "C to 2 Mo (×2); C to 1 Mo; O to 2 Mo"}, "after": {"eV_against_the_top_on_the_structures_mesh": -1.26, "parting_C4–O9_Å": 2.65, "bonded": "C to 2 Mo (×2); H to 1 Mo (×2); C to 1 Mo; O to 2 Mo"}}, "at_the_top": {"bonds_to_the_slab_Å": {"C1–Mo(s)": [2.29, 2.45], "C4–Mo(s)": [2.42], "C6–Mo(s)": [2.35, 2.56], "O9–Mo(s)": [1.99, 2.08]}, "own_bonds_Å": {"C1–H2": 1.1, "C1–H3": 1.12, "C1–C4": 1.5, "C4–H5": 1.1, "C4–C6": 1.49, "C6–H7": 1.12, "C6–H8": 1.11, "C4–O9": 1.78}, "bader_charge_e": -1.45, "bader_charges_e": {"C1": -0.38, "H2": 0.03, "H3": 0.01, "C4": 0.14, "H5": 0.07, "C6": -0.39, "H7": 0.03, "H8": 0.01, "O9": -0.97}, "work_function_eV": {"clean": 4.45, "with_it": 4.12}, "d_band_centre_of_the_bonded_atoms_when_clean_eV": -0.17, "largest_move_of_a_slab_atom_Å": 0.15, "wavenumbers_cm-1": "490i 118 167 219 294 315 366 394 479 495 572 648 877 930 953 977 1059 1116 1141 1258 1298 1348 2767 2775 2869 2997 3013", "structure_Å": "C1 0.00 0.00 1.98; H2 0.64 0.51 2.71; H3 0.12 -1.11 2.06; C4 -1.45 0.34 2.16; H5 -1.77 0.64 3.16; C6 -2.41 -0.44 1.32; H7 -2.23 -1.53 1.48; H8 -3.46 -0.26 1.62; O9 -1.57 2.03 1.59; Mo(s) -0.53 1.10 0.05; Mo(s) 1.31 -0.80 0.07; Mo(s) -3.59 0.58 -0.72; Mo(s) -1.63 -1.29 -0.73; Mo(s) -2.56 2.94 0.13"}}, "run_times": ["a search for a fragment's poses with the learned potential PET-MAD (75 atoms): 390 s on 16 vCPUs (AMD EPYC).", "a search for a step's saddles with the learned potential PET-MAD (75 atoms): 405 s on 16 vCPUs (AMD EPYC).", "rev-vdW-DF2 search for a saddle and its ends in our DFT code, with the learned potential PET-MAD choosing the steps (75 atoms): 1,266 s on 16 vCPUs (Intel Xeon).", "rev-vdW-DF2 relaxation of a slab in our DFT code (66 atoms): 29 s on 16 vCPUs (AMD EPYC).", "rev-vdW-DF2 single point on a slab in our DFT code, with a search for lower electronic states, 3 runs (66 to 75 atoms): 16 to 345 s each on 16 vCPUs (AMD EPYC).", "r²SCAN+rVV10 single point on a slab in our DFT code, with a search for lower electronic states, 2 runs (66 to 75 atoms): 117 to 153 s each on 16 vCPUs (AMD EPYC).", "optB88-vdW single point on a slab in our DFT code, with a search for lower electronic states, 2 runs (66 to 75 atoms): 36 to 56 s each on 16 vCPUs (AMD EPYC).", "RPBE single point on a slab in our DFT code, with a search for lower electronic states, 2 runs (66 to 75 atoms): 34 to 43 s each on 16 vCPUs (AMD EPYC).", "searches for saddles and their ends with a learned potential, and not DFT (75 atoms): 5 s on one shared H100.", "rev-vdW-DF2 force constants of an adsorbate by finite differences in our DFT code, 2 runs (75 atoms): 937 to 1,239 s each on 16 vCPUs (Intel Xeon)."]}